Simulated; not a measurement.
{"step": "SiH2I2* → SiHI2* + H*", "covered_by": "PF3*, 7 in the cell, or 4.4 a nm²", "face": "IrSi(011)", "about": "Part of a network of reactions for the thermal atomic layer deposition of IrSi on itself. The slab was cut from the crystal at rev-vdW-DF2's lattice (a = 5.556, b = 3.295, c = 6.265 Å), and is 7.4 Å thick, with its lowest 50% of atoms held and Si outermost. In rev-vdW-DF2 it had the lowest surface energy, by only 1 to 3%, of 38 endings of 9 low-index faces that aren't polar, each in its smallest cell, at chemical potentials midway between those of the film's equilibria with its two neighbouring solids. In rev-vdW-DF2's tests of this slab with Cl, CO and an adatom, a finer k-mesh than the energies' moved an energy of adsorption by up to 0.03 eV (1.6%), and more held layers by 0.07 eV (4.1%), where the percentages are of those energies' mean size.", "method": "Plane-wave PAW DFT in our DFT code. rev-vdW-DF2 made the structures and vibrations, from starts that learned potentials proposed, and r²SCAN+rVV10, optB88-vdW and RPBE are single points on those structures. optB88-vdW is close kin to rev-vdW-DF2, so their agreement shows little. RPBE has no dispersion, so it binds large fragments too weakly, to the slab and to each other. A star marks what is adsorbed. Energies are electronic, with no zero-point energy unless they say so. PET-MAD ran with D3 dispersion. The slab is Ir48Si48, with its lowest 48 atoms held, in a cell of 1.57 nm² by 27.5 Å, with a dipole correction. Its k-mesh is 2×2 shifted for structures and 2×2 shifted for energies, which are extrapolated from a Gaussian smearing of 0.2 eV. Each energy had a search for lower electronic states. rev-vdW-DF2's also tested for a magnet, and the other methods have spin only where it found one. In a bond or a structure the slab's atoms are marked (s) and the layer's (l), and z is from the slab's highest atom under the layer alone. Atoms count as bonded within 1.22 times the sum of their covalent radii plus 0.1 Å, and hollows of different stacking aren't told apart. Wavenumbers are with the slab held still, so by the reduced mass the stretch of a bond to one of its atoms is too low, by up to about half where that atom is much the lighter. The layer is held still too, so the stretch of a heavy atom's bond to one of its light atoms can be several times too low. The layer's copies are spectators, and whatever the equation names is added to them. Every structure has that same count, which stay whole on the slab but are arranged anew, and its energy is taken against the layer alone, as its own search arranged it, which needn't be the lowest way. What is added can squeeze the spectators into the rest of a small cell, which can cost more than on a wide face at this coverage. Only a metal atom that is added, bare or in a complex, may bond to spectators, and not if one of its ligands is their like. Any other bond to one counts as another species, and so as another step. Whether such a layer would form, or last at a process's temperature, isn't tested here. Each reactant and product is at its lowest found, in a cell of its own with the whole layer. But SiH2I2* was sought by landing the free molecule, so a lower form may lie behind a barrier. A path may pass through such a form, and the values still count from the given one.", "the_layer_alone_in_rev-vdW-DF2": {"copies_by_their_bonds": {"P to 1 Ir": 7}}, "search": "The learned potential PET-MAD began 18 scans and 40 guesses with the bonds half made, tried tops in 112 further arrangements of the spectators, and refined the lowest. DFT tried 2 of its lowest paths, and a lower one may exist. Moves between sites, of the spectators too, are taken to be faster than the step.", "known_errors": ["Against 15 barriers of small molecules on Ru, Rh, Ir and NiAl, derived from measurements (three are those of functionals that match molecular beams, one of them RPBE), the mean absolute error was 0.41 eV (46% of the mean size) in rev-vdW-DF2, 0.50 (55%) in r²SCAN+rVV10, 0.35 (39%) in optB88-vdW and 0.16 (18%) in RPBE. On average rev-vdW-DF2 put the 7 from the gas 0.56 eV (77%) too low, the 5 splittings on the surface 0.29 eV (31%) too low and the 3 recombinations 0.28 eV (22%) too high. In rev-vdW-DF2, 29 differences between them of over 0.2 eV (0.87 on average) were 58% off, and 86% had the right sign. So rev-vdW-DF2 missed our pass mark (0.2 eV and 25%, with differences under 50% off and 85% right in sign). RPBE met it. Trends between faces are barely tested. No measured case had a halogen, a precursor or a large ligand, or was on Mo or a silicide.", "That check is of clean faces. Among spectators only two values were checked, water's binding among O on Ru and CO's barrier to burning among O on Rh (with 0.44 of a layer, against the measured 0.5), and the mean absolute error was 0.18 eV (20% of the mean size) in rev-vdW-DF2, 0.33 (37%) in r²SCAN+rVV10, 0.18 (21%) in optB88-vdW and 0.27 (30%) in RPBE. These are too few for a pass.", "A lower arrangement may exist. A fragment that is no step's reactant has seldom had such a start.", "Of 161 random states and tops on covered faces, a search twice as long from another seed found one lower by over 0.1 eV for 29 (18%), by 1.12 eV at most, and only a higher one for 25. It found one for 1 of the 2 that had none.", "In 14 random cases with no spin in the narrower cells, VASP's r²SCAN+rVV10 gave the saddles' heights over their two ends within 0.008 eV of this program's on average (1.0% of their mean size), and 0.04 eV at worst."], "outcome": "The top is a saddle that was converged on DFT's forces, with a negative curvature along its mode. DFT relaxations from its two sides gave the structures before and after it. Those could stop at 0.05 eV/Å, so either may be a shelf and no true minimum.", "top_above_the_reactants_eV": {"covered": {"rev-vdW-DF2": 1.4, "r²SCAN+rVV10": 1.39, "optB88-vdW": 1.47, "RPBE": 2.46, "range": "1.07 eV, 64% of their mean size (0.08 eV without RPBE)"}, "clean": {"rev-vdW-DF2": 0.02, "r²SCAN+rVV10": 0.02, "optB88-vdW": 0.07, "RPBE": 0.0}}, "top_above_the_free_molecule_eV": {"covered": {"rev-vdW-DF2": 1.04, "r²SCAN+rVV10": 0.97, "optB88-vdW": 0.94, "RPBE": 2.66, "range": "1.72 eV, 123% of their mean size (0.10 eV without RPBE)", "signs": "agree"}, "clean": {"rev-vdW-DF2": -0.73, "r²SCAN+rVV10": -0.83, "optB88-vdW": -0.72, "RPBE": 0.25}}, "top_above_the_products_eV": {"covered": {"rev-vdW-DF2": 1.39, "r²SCAN+rVV10": 1.59, "optB88-vdW": 1.29, "RPBE": 1.04, "range": "0.55 eV, 41% of their mean size (0.30 eV without RPBE)"}, "clean": {"rev-vdW-DF2": 1.76, "r²SCAN+rVV10": 2.08, "optB88-vdW": 1.58, "RPBE": 1.57}}, "reaction_energy_eV": {"covered": {"rev-vdW-DF2": 0.01, "r²SCAN+rVV10": -0.2, "optB88-vdW": 0.18, "RPBE": 1.42, "range": "1.62 eV, 358% of their mean size (0.38 eV without RPBE)", "signs": "differ"}, "clean": {"rev-vdW-DF2": -1.74, "r²SCAN+rVV10": -2.06, "optB88-vdW": -1.51, "RPBE": -1.57}}, "rise_of_the_top_from_the_clean_face_eV": {"rev-vdW-DF2": 1.77, "r²SCAN+rVV10": 1.8, "optB88-vdW": 1.66, "RPBE": 2.41, "range": "0.75 eV, 39% of their mean size (0.14 eV without RPBE)", "signs": "agree"}, "rates": {"about": "By transition-state theory, at kT/h over the highest in free energy of the top and the two sides, with no tunnelling, diffusion or count of equivalent paths. Where two fragments meet, a constant is per site, and is to be multiplied by both coverages. The adsorbate's atoms vibrate harmonically on a rigid slab, with imaginary modes and those under 50 cm⁻¹ raised to that, which understates the entropy of what is loosely bound. They leave out the layer's own vibrations and the entropy of its arrangements.", "°C": [200, 300, 400], "forward": {"rev-vdW-DF2_zero_point_change_to_the_top_eV": -0.09, "rev-vdW-DF2_prefactor_over_the_top_at_300_°C_per_s": "9.8e+11", "log10_rate_constant_per_s": {"rev-vdW-DF2": [-2.0, 0.4, 2.2], "r²SCAN+rVV10": [-1.9, 0.6, 2.3], "optB88-vdW": [-2.7, -0.2, 1.7], "RPBE": [-13.3, -8.9, -5.7], "range": [11.4, 9.5, 8.0], "range_without_RPBE": [0.8, 0.8, 0.6]}}, "backward": {"rev-vdW-DF2_zero_point_change_to_the_top_eV": -0.05, "rev-vdW-DF2_prefactor_over_the_top_at_300_°C_per_s": "1.2e+13", "log10_rate_constant_per_s": {"rev-vdW-DF2": [-1.3, 1.3, 3.1], "r²SCAN+rVV10": [-3.4, -0.5, 1.6], "optB88-vdW": [-0.1, 2.2, 3.9], "RPBE": [2.5, 4.3, 5.7], "range": [5.9, 4.8, 4.1], "range_without_RPBE": [3.3, 2.7, 2.3]}}, "from_the_gas": {"about": "Of an ideal gas that is trapped at every collision, and then either leaves or takes this step, on 15 sites a nm². It assumes a free way to where the path begins, which may be a ready hole in the layer, so the real chance may be orders of magnitude lower.", "collisions_per_site_and_s_at_10_Pa": [4800.0, 4400.0, 4000.0], "log10_chance_per_collision_if_the_way_in_is_free": {"rev-vdW-DF2": [-15.7, -13.7, -12.2], "r²SCAN+rVV10": [-14.9, -13.0, -11.7], "optB88-vdW": [-14.6, -12.8, -11.5], "RPBE": [-33.0, -28.0, -24.4], "range": [18.4, 15.2, 12.9], "range_without_RPBE": [1.1, 0.9, 0.7]}}}, "in_rev-vdW-DF2": {"apart": {"SiH2I2*": "it lies clear of the slab", "H*": "H to 2 Ir", "SiHI2*": "I to 1 Ir; Si to 1 Si"}, "along_the_path": {"before": {"eV_against_the_top_on_the_structures_mesh": -1.29, "parting_Si2–H4_Å": 1.49, "bonded": "it lies clear of the slab"}, "top": {"eV_against_the_top_on_the_structures_mesh": 0.0, "parting_Si2–H4_Å": 2.19, "bonded": "I to 1 Si; H to 1 Si"}, "after": {"eV_against_the_top_on_the_structures_mesh": -0.1, "parting_Si2–H4_Å": 3.28, "bonded": "I to 1 Si; H to 1 Si"}}, "at_the_top": {"bonds_to_the_slab_Å": {"I1–Si(s)": [2.76], "H4–Si(s)": [1.6]}, "own_bonds_Å": {"I1–Si2": 2.63, "Si2–H3": 1.5, "Si2–I5": 2.49}, "bader_charge_e": -0.38, "bader_charges_e": {"I1": -0.24, "Si2": 1.35, "H3": -0.59, "H4": -0.49, "I5": -0.4}, "work_function_eV": {"the_layer_alone": 5.32, "with_it": 5.29}, "wavenumbers_cm-1": "48i 35 38 63 67 73 105 224 331 485 643 719 753 1233 2073", "to_the_nearest_spectators_Å": ["I1–F(l) 3.18", "I1–F(l) 3.20", "I1–F(l) 3.27"], "structure_Å": "I1 0.00 0.00 2.74; Si2 -1.20 -2.09 3.80; H3 0.01 -2.65 4.50; H4 -1.73 -3.04 1.89; I5 -2.54 -1.32 5.76; Si(s) -0.90 0.06 0.14; Si(s) -2.10 -3.23 0.34; F(l) -3.18 0.08 2.68; F(l) 1.72 -2.70 2.63; F(l) 0.41 3.24 2.59"}}, "notes": ["SiH2I2* is bound differently on the clean face (I to 1 Si), so the two faces' values are of unlike states.", "In RPBE the reactant lies above the free molecule at this structure, so barriers and rates from that state mean little there."], "doubts": ["Some of these results are doubtful; see the notes after them."], "notes_on_the_results": {"doubts": ["In rev-vdW-DF2 1 of 5 starts of SiH2I2* on the clean face didn't stay as they were. The lowest of those became SiHI2* + H*, 1.28 eV below the given state, which may be short-lived.", "On PET-MAD 29 of 112 starts of SiH2I2* on the clean face broke up, so it may split as it lands. Its state is only the lowest that stayed whole.", "In rev-vdW-DF2 1 of 4 starts of SiHI2* didn't stay as they were. The lowest of those bonded to a spectator, or changed or pushed off one, 0.44 eV below the given state, which may be short-lived.", "In rev-vdW-DF2 2 of 5 starts of SiHI2* on the clean face didn't stay as they were. The lowest of those became SiHI* + I*, 0.56 eV below the given state, which may be short-lived.", "In rev-vdW-DF2 the minimum just after the top is shallow, and lies about 1.29 eV above the products' own states. The way on from there wasn't followed, so the barrier may be too low."]}, "run_times": ["a search for a fragment's layers with the learned potential PET-MAD (144 atoms): 4,819 s on 16 vCPUs (AMD EPYC).", "anneals by molecular dynamics, and relaxations with a learned potential, and not DFT (124 atoms): 102 s on one shared H100.", "relaxations with a learned potential, and not DFT (124 atoms): 2 s on one shared H100.", "rev-vdW-DF2 relaxation of a slab in our DFT code, 5 runs (124 atoms): 164 to 554 s each on 16 vCPUs (AMD EPYC, Intel Xeon).", "rev-vdW-DF2 single point on a slab in our DFT code, with a search for lower electronic states, 4 runs (124 to 129 atoms): 40 to 1,029 s each on 16 vCPUs (AMD EPYC, Intel Xeon).", "a search for a fragment's poses with the learned potential PET-MAD (101 atoms): 644 s on 16 vCPUs (AMD EPYC).", "a search for a step's saddles with the learned potential PET-MAD, 2 runs (101 to 129 atoms): 825 to 2,398 s each on 16 vCPUs (AMD EPYC).", "a search for a fragment's poses among spectators with the learned potential PET-MAD (129 atoms): 592 s on 16 vCPUs (Intel Xeon).", "rev-vdW-DF2 search for a saddle and its ends in our DFT code, with the learned potential PET-MAD choosing the steps (129 atoms): 2,276 s on 16 vCPUs (Intel Xeon).", "r²SCAN+rVV10 single point on a slab in our DFT code, with a search for lower electronic states, 2 runs (124 to 129 atoms): 326 to 370 s each on 16 vCPUs (AMD EPYC, Intel Xeon).", "optB88-vdW single point on a slab in our DFT code, with a search for lower electronic states, 2 runs (124 to 129 atoms): 51 to 69 s each on 16 vCPUs (AMD EPYC).", "RPBE single point on a slab in our DFT code, with a search for lower electronic states, 2 runs (124 to 129 atoms): 32 to 89 s each on 16 vCPUs (AMD EPYC, Intel Xeon).", "rev-vdW-DF2 force constants of an adsorbate by finite differences in our DFT code (129 atoms): 567 s on 16 vCPUs (AMD EPYC)."]}